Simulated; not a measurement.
{"formula": "W2O5", "space_group": "P2/m", "property": "orbital make-up of the electronic states", "method": {"name": "r²SCAN+U (U = 3 eV on W), with Löwdin's projections of the states", "program": "our DFT code", "known_error": "In our tests on eleven compounds of Cr to Ni, VASP's U, which acts on other orbitals than our DFT code's, gave the d states 1 to 9 points more of the valence edge, in one made the lowest empty state another band's, and moved the d states' centre up by up to 0.4 eV and the anion's p down by up to 0.6 in the five where those were compared, while another choice of orbitals often changes a share by 10 to 60% of itself."}, "notes": ["Our DFT code projects the states on free atoms' orbitals, made orthogonal by Löwdin's method, and our own script averages over energy, so counts and shares are approximate.", "A shell's centre is the mean energy of the middle 80% of its filled states, over all its element's atoms, and its marks are the means around their 10% and 90% points. Its count includes its share of the bonds, so a formally empty shell has one too.", "What a shell has below the lowest energy that is counted, as in the 2s bands of N, O and F, is left out, so its count can be short.", "Energies are from the Fermi level, and states are counted down to −12 eV. A shell may have gaps between its marks, so its centre is a mean and needn't be a level. Weight in a distant band can pull a mark far out, and the centre too.", "The U lowers the filled states of the shell that it acts on and raises the empty ones, so these figures depend on its size.", "Densities of states are of both spins, and are converged to about 5%, except beside narrow peaks and in dips. Those at the Fermi level are averaged over about 0.1 eV, so beside a steep edge they take in its tail.", "The rest of the states lies in shells that aren't named, such as most elements' outer s, or in no orbital, as between the atoms. Most metals' empty p shells aren't projected on, so their neighbours' counts and shares take in part of that weight.", "These states are calculated without spin–orbit coupling, which would split W 5d.", "The remaining notes are on the crystal's structure and ground state.", "The magnetic orders were compared without spin–orbit coupling, which is strong on W, and can change which is lowest.", "r²SCAN+U can choose the wrong magnetic order, or give one to a crystal that really has none.", "A U can give moments to a compound with one d electron that really has none, as it does the metal SrVO₃, and VO₂, whose ions really pair.", "With a U, an order of the d orbitals can distort a crystal far more than it really does."], "caution": "The crystal's structure or ground state is in some doubt; see the notes after the results.", "values": {"filled_shells": {"W 5d": {"electrons_per_atom": 3.3, "centre_eV": -5.95, "lower_mark_eV": -8.9, "upper_mark_eV": -1.1}, "O 2p": {"electrons_per_atom": 4.9, "centre_eV": -5.73, "lower_mark_eV": -8.5, "upper_mark_eV": -3.5}}, "states_at_the_fermi_level_per_eV_per_atom": 0.13, "mean_states_per_eV_per_atom_in_ranges_from_the_fermi_level": {"−1.5 to 0 eV": 0.094, "−0.3 to 0 eV": 0.15, "0 to 0.3 eV": 0.11, "0 to 1.5 eV": 0.35}, "shares_at_the_fermi_level_percent": {"W 5d": 70, "O 2p": 28, "the rest": 2}, "states_at_the_fermi_level_per_eV_per_atom_of_its_element": {"W 5d": 0.33, "O 2p": 0.052}}, "structure": {"cell": {"a": 6.686, "b": 3.794, "c": 7.784, "beta": 107.44}, "sites": [["W", "2m", 0.1946, 0, 0.177], ["W", "2m", 0.2122, 0, 0.6771], ["O", "2m", 0.1314, 0, 0.4154], ["O", "2m", 0.1305, 0, 0.9009], ["O", "2m", 0.4929, 0, 0.7493], ["O", "2n", 0.1972, 0.5, 0.1762], ["O", "2n", 0.1998, 0.5, 0.6755]], "relaxed_in": "r²SCAN+U (U = 3 eV on W)", "starting_structure": "a calculated one from the Alexandria database"}, "ground_state": {"method": "r²SCAN+U", "program": "our DFT code", "energy_above_hull_meV_per_atom": 46, "magnetic_order": "antiferromagnetic"}, "notes_on_the_results": {"notes": ["Within 1.5 eV of the Fermi level the density of states, per eV and atom and averaged over about 0.1 eV, is highest (0.80) at +1.30 eV. Within 1.5 eV of the Fermi level it is lowest (0.064) at −0.50 eV.", "The remaining notes are on the crystal's structure and ground state.", "The crystal's relaxation began in space group Cmm2 with 7 atoms in the primitive cell, and didn't keep that symmetry.", "One compound that might be among its lowest competing phases, W₈O₂₁ (from the Materials Project, space group Pbam, with 116 atoms in its primitive cell), went uncalculated, so the energy above the hull may be too low.", "The electrons with a U may settle in several states, and this is the lowest that a search found in this cell.", "A U works against bonds between atoms of Mo or W, and favours moments in their place. In this crystal, atoms of Mo or W have moments, and their polyhedra share edges or faces. Not all such neighbours really bond. But if these do, their moments, their couplings and the gap may be false, and a form with shorter bonds may be more stable. An oxide may also seem much more stable than it is: of 36 with such moments, the U lowered the energy above the hull in 28, and by over 100 meV per atom in 11.", "The crystal comes out as a metal with its U, which suits insulators: a U favours moments, and an order of charges or orbitals that would open a gap can be missed."]}, "run_times": {"this_property": ["Our DFT code, r²SCAN+U single point with density of states (28 atoms, 162 k-points, 850-point k-mesh for the density of states, spin-polarised): 2.4 min on 16 vCPUs (AMD EPYC)."]}}